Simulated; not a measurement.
{"film": "amorphous In–Zn oxide (In:Zn = 1:5)", "defect": "one added H", "method": "Plane-wave PAW DFT in VASP 6.6.1, with the potentials In_d, Ga_d_GW, Zn, O and H, at 450 eV, in a periodic amorphous cell of about 72 metal atoms, made self-consistent at the one k-point (¼, ¼, ¼). Each run begins with a rough one in PBEsol, which in a charged cell gives a BRMIX warning, as it starts from neutral atoms. Every run is a single point at a structure that r²SCAN relaxed in our DFT code, in a cell that a learned potential had quenched. A defect's structure is a minimum from a search about one site. It needn't be the lowest there, nor its charge the stable one. The cell has one defect for about 100 O, and a uniform background cancels any charge. Its O are matched to the perfect film's by the least movement, which also names any vacant site, and a distance from the defect is from the nearest of that site and its H. r²SCAN and LAK are meta-GGAs, and HSE06 is a screened hybrid. A quadrupole coupling, as NMR sees it, is C_Q = eQV_zz/h, where V_zz is the largest principal value in size of the electric field gradient at the nucleus, with the atoms at rest and no spin. η is that tensor's asymmetry, from 0 to 1, and near 1 the sign of C_Q means little. Q is 2.85783 for ²H, −25.58 for ¹⁷O, 772 for ¹¹⁵In, 107 for ⁷¹Ga and 122 for ⁶⁷Zn, in mb (Pyykkö, Mol. Phys. 116, 1328, 2018), the last good to 8%. The cores are frozen, so their polarisation is left out. The atoms described are any H, any hydroxyl's O, the nearest metal to any H on metal and, where electrons are trapped, the nearby metal or pair of metals whose spheres gain most s electrons in r²SCAN. Beside an H, those must also match the metals that hold the electrons in our DFT code. If that leaves no O or no metal, the most changed one is added, which is that within 4 Å whose 1s level the defect moves most, up or down. In, Ga and Zn count as bonded to O within 2.65, 2.35 and 2.5 Å, and to H within 2.45, 2.2 and 2.25, and H to O within 1.3.", "film's_making": "The film is modelled by 6 cubic, periodic and stoichiometric cells of 150 atoms, with no surface and no hydrogen of their own. A learned potential cooled each from a melt, at 30 K/ps from 1,900 to 700 K, at no pressure. Most compositions were cooled more slowly, but those like this one then tend to crystallise. 2 more of this film's cells were dropped for beginning to crystallise. r²SCAN relaxed the cells to zero pressure, though a cube keeps a shear stress of about 1 GPa, and aged them: it put a vacancy (neutral, and +2) or a proton at each O, or a hydride beside each metal atom, relaxed, undid that and relaxed again, and kept any form that was over 0.04 eV lower with no O–O or metal–metal bond. A wider search can still find lower ones. A sputtered or ALD film isn't made so, and its structure may differ.", "known_errors": "Against PySCF's r²SCAN with all electrons in 11 small molecules, the gradients at In, Ga and Zn were on average 10 to 12% too small with the usual potentials, and 2 to 4% with semicore ones, which free the next s and p shells. With either they were about 4% too small at O, and 3% too large at H. In four cells of amorphous InGaZnO₄, semicore potentials raised In's by 10%, Ga's by 9% and Zn's by 4%. No value here is corrected for that. In five defects' cells with the usual potentials, a cutoff of 600 eV or four k-points moved an element's in r²SCAN by under 1% on average. No larger cell was tried, and no second code has repeated a film.", "lab_check": "Against seven measured couplings of Zn, Ga and O in crystalline oxides and hydroxides, r²SCAN's median miss was 20%, which misses our bar of 15%, LAK's 20% and HSE06's 18%. r²SCAN's were 20 to 26% too small at three Ga, 43% at the one Zn, and up to 17% too large at three O. With semicore potentials, which we tried afterwards, its median miss was 18%. We found none at In or H, or in a film.", "series": "Quadrupole couplings: added H atoms in amorphous In–Zn oxide (In:Zn = 1:5)", "cell": {"name": "cell 4, site 115", "atoms_with_no_defect": "In12 Zn60 O78", "side_Å": 12.29, "film's_density_g/cm³": 5.92}, "charge": "+1", "hydrogen_is": "a hydroxyl", "atoms_within_4_Å_of_the_defect_or_described_below,_by_their_numbers_in_this_cell,_xyz_in_Å": "H 150: 0.00 0.00 0.00; O 114: 0.19 -0.96 -0.10; O 104: 0.71 1.77 0.64; O 80: -0.90 0.73 -1.86; In 5: 0.12 -1.12 -2.23; Zn 68: 1.74 -1.37 1.17; Zn 18: -0.88 -2.25 1.07; Zn 54: -0.09 2.52 -1.15; Zn 56: 0.39 1.28 2.49; Zn 53: 2.53 1.39 -0.03; O 120: 1.25 -0.57 2.89; O 115: 3.17 -0.40 0.39; Zn 14: -2.71 1.43 -1.00; O 117: -1.67 -1.28 2.49; O 98: 0.93 -3.13 1.35; O 135: 2.66 1.62 -1.94; O 96: -1.77 3.21 -0.34; O 103: -1.90 -3.22 -0.25; O 72: 2.13 -1.78 -2.59; O 141: -1.46 1.84 3.00; O 77: -3.41 1.51 1.02; Zn 40: -2.06 2.99 1.52", "about_this_form": ["The film doesn't go back once this defect is undone, so its changes include a lasting rearrangement."], "nuclei": [{"nucleus": "²H of atom 150", "is": "a hydroxyl's H", "neighbours_(and_how_many_O_each_metal_has)": "nearest O at 0.979 and 2.02 Å; its O has Zn at 2.04 Å (4 O), Zn at 2.05 Å (4 O), In at 2.14 Å (5 O)", "C_Q_MHz": {"r²SCAN": 0.252, "LAK": 0.251, "HSE06": 0.253}, "η": {"r²SCAN": 0.06, "LAK": 0.06, "HSE06": 0.05}}, {"nucleus": "¹⁷O of atom 114", "is": "a hydroxyl's O", "neighbours_(and_how_many_O_each_metal_has)": "Zn at 2.04 Å (4 O), Zn at 2.05 Å (4 O), In at 2.14 Å (5 O); H at 0.979 Å", "from_the_defect_Å": 0.98, "in_the_perfect_film": "Zn at 2.02 Å (4 O), Zn at 2.03 Å (4 O), In at 2.10 Å (5 O), In at 2.23 Å (5 O)", "moved_from_there_Å": 1.3, "in_the_perfect_film_in_r²SCAN": {"C_Q_MHz": 2.32, "η": 0.32}, "C_Q_MHz": {"r²SCAN": -5.23, "LAK": -5.53, "HSE06": -5.25}, "η": {"r²SCAN": 0.62, "LAK": 0.54, "HSE06": 0.67}}, {"nucleus": "⁶⁷Zn of atom 56", "is": "the most changed metal within 4 Å", "neighbours": "O at 1.94, 1.96, 1.99 and 2.07 Å; nearest metal Zn at 2.76 Å", "from_the_defect_Å": 2.83, "in_the_perfect_film": "O at 1.95, 2.07, 2.08, 2.09 and 2.23 Å; nearest metal Zn at 2.74 Å", "moved_from_there_Å": 0.25, "in_the_perfect_film_in_r²SCAN": {"C_Q_MHz": 6.2, "η": 0.5}, "C_Q_MHz": {"r²SCAN": 17.0, "LAK": 17.4, "HSE06": 17.3}, "η": {"r²SCAN": 0.37, "LAK": 0.37, "HSE06": 0.37}}], "other_atoms_within_4_Å": {"columns": "the atom (and its neighbours), its distance from the defect in Å, C_Q in MHz in the perfect film in r²SCAN, the same here in r²SCAN, LAK and HSE06, and η here in r²SCAN", "rows": ["O 104 (Zn4) 2.01 -2.07 -2.21 -2.10 -2.28 0.45", "O 80 (InZn3) 2.20 -4.07 -3.31 -3.15 -3.52 0.36", "In 5 (5 O) 2.50 263 237 232 249 0.55", "Zn 68 (4 O) 2.50 46.8 -24.5 -24.9 -25.8 0.97", "Zn 18 (4 O) 2.64 25.9 23.0 23.6 23.6 0.73", "Zn 54 (5 O) 2.77 -8.9 8.3 8.6 8.3 0.68", "Zn 53 (4 O) 2.89 16.8 11.9 12.1 12.2 0.41", "O 120 (InZn3) 3.20 3.15 3.36 3.25 -3.47 1.00", "O 115 (Zn4) 3.22 -1.23 -1.00 -0.98 -1.01 0.77", "Zn 14 (5 O) 3.22 8.9 6.8 -7.0 -7.1 1.00", "O 117 (InZn3) 3.25 2.57 -3.41 -3.21 -3.59 0.35", "O 98 (Zn4) 3.53 3.12 1.99 1.96 2.02 0.90", "O 135 (Zn3) 3.67 4.28 4.42 4.11 4.63 0.55", "O 96 (Zn4) 3.68 3.60 3.37 3.17 3.45 0.54", "O 103 (InZn3, was Zn4) 3.75 1.03 -1.88 -1.77 -1.99 0.69", "O 72 (In2Zn2) 3.80 2.73 2.70 2.52 2.85 0.30", "O 141 (InZn3) 3.81 -1.22 1.93 1.88 1.96 0.38", "O 77 (InZn3) 3.87 2.61 3.19 3.15 3.31 0.79", "Zn 40 (4 O) 3.94 -37.1 33.6 34.4 34.1 0.79"]}, "run_times": ["r²SCAN ground state, with core levels and field gradients, in VASP, 2 runs (150 to 151 atoms): 316 to 481 s each on 16 vCPUs (AMD EPYC).", "LAK ground state, with core levels and field gradients, in VASP (151 atoms): 589 s on 16 vCPUs (AMD EPYC).", "HSE06 ground state, with core levels and field gradients, in VASP (151 atoms): 1,881 s on 16 vCPUs (Intel Xeon)."]}